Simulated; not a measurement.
{"formula": "Sc5ZnGa4", "space_group": "P4/mmm", "property": "optical response and colour of a metal", "method": {"name": "r²SCAN", "program": "dft", "known_error": "In our tests on 21 metals, its reflectance near 633 nm missed the measured one by 4 percentage points in the median, but by 19 to 28 in copper, TiN and AuAl₂, and in an earlier test by 38 in VN."}, "notes": ["The spectrum is that of independent particles, without local fields or spin–orbit coupling. The free electrons' damping isn't calculated, but taken as 0.1 eV. The transitions between bands are smeared by 0.1 eV, and their lifetimes, which would smooth peaks and dips, are left out.", "A reflectance is a flat surface's at normal incidence, and the colour is that of its mirror reflection in daylight. They and ε are means over polarisations. The film is free-standing and has that mean ε, and the sunlight is AM1.5G. The sphere is far smaller than the wavelength, and a value for a range is a mean over photon energy.", "The lowest plasmon is taken as the first energy at which ε₁ rises through zero with an ε₂ under 2, or under 5 if that zero is sharp. The strongest peak of energy loss can lie far higher. Over 8 eV ε₁ often grazes zero, so the plasmon can be many eV wide, and another zero could have counted. Its energy hasn't been tested against measurement."], "values": {"unscreened_plasma_energy_of_free_electrons_eV": 3.28, "least_unscreened_plasma_energy_over_polarisations_eV": 2.42, "polarisation_of_plasmon_and_onset": "across c", "lowest_plasmon_eV": 14.17, "interband_onset_eV": null, "reflectance_percent": {"450 nm": 54, "550 nm": 58, "633 nm": 59, "650 nm": 59}, "permittivity_at_633_nm": {"ε1": -1.3, "ε2": 26}, "interband_ε2": {"0.5 eV": 13, "0.75 eV": 17, "1 eV": 22, "1.25 eV": 38, "1.5 eV": 38, "2 eV": 25, "3 eV": 16, "5 eV": 8.5}, "plasmonic_quality_−ε1/ε2_at_633_nm": 0.05, "colour_CIELAB": {"L*": 80, "a*": 0, "b*": 3, "C*": 3}, "sunlight_absorbed_by_an_opaque_piece_percent": 43, "daylight_through_a_10_nm_film_percent": 19, "width_of_hyperbolic_range_eV": 0.0, "absorption_of_a_small_sphere_in_water_um2_per_um3": {"400 to 700 nm": 13, "700 to 1350 nm": 3.2}, "mean_interband_ε2_from_800_to_2500_nm": 26}, "structure": {"cell": {"a": 3.337, "c": 16.663}, "sites": [["Sc", "1a", 0, 0, 0], ["Sc", "2g", 0, 0, 0.2007], ["Sc", "2g", 0, 0, 0.4015], ["Zn", "1d", 0.5, 0.5, 0.5], ["Ga", "2h", 0.5, 0.5, 0.1005], ["Ga", "2h", 0.5, 0.5, 0.303]], "relaxed_in": "r²SCAN", "starting_structure": "a calculated one from the Alexandria database"}, "ground_state": {"method": "r²SCAN", "program": "dft", "energy_above_hull_meV_per_atom": 45, "magnetic_order": "none"}, "notes_on_the_results": {"notes": ["The free electrons' plasma energy is 3.28 eV (3.6 across c and 2.4 along c). The plasmon is given for light polarised across c, where the crystal conducts best. That polarisation's ε₁ first rises through zero at 0.61 eV, but with an ε₂ of 16 that is too damped to count as a plasmon. The lowest zero that is sharp, or has little loss, is the plasmon at 14.17 eV.", "Up to 8 eV, the mean ε₂ of the transitions between bands has local peaks of 39 at 1.4 eV and 11 at 5.8 eV. For light polarised across c, the ε₂ of the transitions between bands is already over 1 at 0.3 eV, the lowest energy that is looked at, so no onset is given. A clear window, in which it stays under 1 just above the plasmon, is looked for only where the plasmon lies under 5 eV.", "The absorption of a small sphere of it in water has no strong, clear peak between 0.5 and 5 eV, but rises to 55 μm² per μm³ by 5 eV. The sphere's plasmon needs ε₁ near −3.5 and a small ε₂.", "From 4.66 eV to 4.99 eV, ε₁ is negative for one polarisation and positive for another, and that is the widest of several such stretches. But to count as hyperbolic it has to be larger in size than ε₂ in both, and no such range is 0.05 eV wide. Within that stretch it comes nearest at 4.91 eV, where ε is −0.22 + 8.4i across c and 0.23 + 8.5i along c."]}, "run_times": {"this_property": ["r²SCAN single point with independent-particle optics (10 atoms, 324 k-points, 162-point k-mesh for the optics, 142 bands, k·p interpolation between the k-points): 48 s on 4 vCPUs (AMD EPYC)."]}}